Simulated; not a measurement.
{"formula": "C18H14N4O2S", "space_group": "P-1", "property": "spin–orbit splittings at the band edges", "method": {"name": "r²SCAN with spin–orbit coupling", "program": "dft", "known_error": "In our tests on 11 semiconductors with no atom heavier than tellurium, r²SCAN's split-off energies were typically 5% under the measured ones (in Carrier and Wei, arXiv:cond-mat/0403409), while its gaps are usually too narrow, and its spin splittings have had only one test against measurement (Sakano et al., arXiv:1205.3005)."}, "notes": ["The bands, and so the gap, were made self-consistent with spin–orbit coupling, with no atom moved.", "The crystal has an inversion, which with time reversal keeps every level twofold, so no band's spins are split.", "Coordinates of k are in the reciprocal axes of the conventional cell."], "caution": "The crystal's structure or ground state is in some doubt; see the notes after the results.", "values": {"r²SCAN_gap_without_the_coupling_eV": 1.57, "r²SCAN_gap_with_the_coupling_eV": 1.57, "valence_top_at": "zone-boundary point k = (0.5, −0.5, 0)", "conduction_bottom_at": "zone-boundary point k = (0, 0.5, 0)", "valence_spin_splitting_meV": 0, "valence_spin_splitting_coefficient_α_eV_Å": 0, "conduction_spin_splitting_meV": 0, "conduction_spin_splitting_coefficient_α_eV_Å": 0}, "structure": {"cell": {"a": 7.634, "b": 7.972, "c": 13.291, "alpha": 90.74, "beta": 103.67, "gamma": 100.22}, "sites": [["C", "2i", 0.042, 0.1656, 0.3825], ["C", "2i", 0.1142, 0.2541, 0.4799], ["C", "2i", 0.1187, 0.6611, 0.9209], ["C", "2i", 0.1397, 0.7024, 0.8231], ["C", "2i", 0.1701, 0.1362, 0.3273], ["C", "2i", 0.1629, 0.7877, 1.0012], ["C", "2i", 0.2038, 0.8708, 0.8012], ["C", "2i", 0.2345, 0.9524, 0.9822], ["C", "2i", 0.2618, 0.9942, 0.8839], ["C", "2i", 0.2888, 0.1095, 0.0541], ["C", "2i", 0.3309, 0.2548, 0.9836], ["C", "2i", 0.3016, 0.6046, 0.272], ["C", "2i", 0.3019, 0.3116, 0.5194], ["C", "2i", 0.3566, 0.1889, 0.3672], ["C", "2i", 0.3693, 0.7791, 0.2846], ["C", "2i", 0.369, 0.5143, 0.2044], ["C", "2i", 0.424, 0.2774, 0.4638], ["C", "2i", 0.456, 0.2426, 0.8295], ["H", "2i", 0.0654, 0.5302, 0.934], ["H", "2i", 0.12, 0.0672, 0.2523], ["H", "2i", 0.1025, 0.6043, 0.7607], ["H", "2i", 0.1425, 0.7577, 0.0775], ["H", "2i", 0.2235, 0.3316, 0.9675], ["H", "2i", 0.1774, 0.1273, 0.0894], ["H", "2i", 0.2042, 0.5443, 0.3139], ["H", "2i", 0.3263, 0.8583, 0.3377], ["H", "2i", 0.3243, 0.3772, 0.1903], ["H", "2i", 0.3474, 0.38, 0.5946], ["H", "2i", 0.4604, 0.3411, 0.0152], ["H", "2i", 0.4082, 0.1005, 0.1168], ["H", "2i", 0.4297, 0.6837, 0.5048], ["H", "2i", 0.4515, 0.1587, 0.3235], ["O", "2i", 0.0488, 0.4132, 0.6073], ["O", "2i", 0.1554, 0.8046, 0.4694], ["N", "2i", -0.0046, 0.2901, 0.5435], ["N", "2i", 0.3378, 0.1674, 0.8861], ["N", "2i", 0.4883, 0.8576, 0.2338], ["N", "2i", 0.509, 0.4126, 0.846], ["S", "2i", 0.1946, 0.9133, 0.6692]], "relaxed_in": "r²SCAN+rVV10", "starting_structure": "a measured one from the Crystallography Open Database"}, "ground_state": {"method": "r²SCAN+rVV10", "program": "dft", "energy_above_hull_meV_per_atom": 318, "magnetic_order": "none"}, "notes_on_the_results": {"notes": ["Without the coupling, neither edge is a threefold level that lies clear of the other bands, so no split-off energy is given.", "The remaining notes are on the crystal's structure and ground state.", "In our tests on crystals of molecules, so narrow a gap in r²SCAN+rVV10 was typically 25 to 40% narrower than HSE06's, which may itself be too narrow."]}, "run_times": {"this_property": ["r²SCAN single point, 2 runs (78 atoms): 24 s (18 k-points) and 61 s (60 k-points) on 16 vCPUs (Intel Xeon).", "r²SCAN single point with band energies, 2 runs (78 atoms, 18 k-points): 39 s (bands at 61 k-points) and 90 s (bands at 66 k-points) on 16 vCPUs (Intel Xeon).", "r²SCAN+SOC single point with band energies (78 atoms, 18 k-points, with a search for the band edges over many further k-points): 54 s on 16 vCPUs (Intel Xeon).", "Together these used 71 vCPU-minutes."]}}